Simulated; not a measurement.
{"formula": "Y4Rh3", "space_group": "R-3m", "property": "electric field gradients and quadrupole couplings", "method": {"name": "r²SCAN", "program": "dft", "known_error": "In our tests on 74 crystals, 83 quadrupole couplings of various elements lay typically 10% from the measured ones, and within 25% four times in five, though small ones can be far off."}, "caution": "Some of these results are doubtful; see the notes after them.", "structure": {"cell": {"a": 4.798, "c": 23.73}, "sites": [["Y", "6c", 0, 0, 0.125], ["Y", "6c", 0, 0, 0.3757], ["Rh", "3a", 0, 0, 0], ["Rh", "6c", 0, 0, 0.2509]], "relaxed_in": "r²SCAN", "starting_structure": "a calculated one from the Alexandria database"}, "values": {"sites": null}, "ground_state": {"method": "r²SCAN", "program": "dft", "energy_above_hull_meV_per_atom": 12, "magnetic_order": "none"}, "notes_on_the_results": {"notes": ["The gradients are for atoms at rest. Vzz is the tensor's principal value of largest size, in 10²¹ V/m², and η its asymmetry. A site's number counts its element's sites in the structure's order. None is given as a value, since a gradient at Rh didn't settle.", "The gradient at Rh1 didn't settle, since its Vzz of about −0.41 changes by 0.11 on a coarser mesh of k-points.", "At Rh2, Vzz = −1.62 along c (towards a neighbouring Y) and η = 0.", "By Löwdin's projections, Rh2's d orbitals hold 8.47 electrons, and dxy + dx²−y² − (dxz + dyz)/2 − dz² is 0.00, with z along the axis of Vzz. These counts move charge from anions to cations, so they compare only between sites with like neighbours, and to about 0.03 electron. A positive imbalance makes Vzz more positive, but uneven p orbitals, which aren't counted, often outweigh it.", "Vzz at other sites: Y1 −4.98, Y2 +4.39.", "At another element's site that isn't called unsure, a coarser mesh of k-points may change the gradient by up to a quarter, or by 0.04 × 10²¹ V/m² where it is small.", "The remaining notes are on the crystal's structure and ground state.", "An estimate puts this formula's other structure higher. It rests on a stored DFT result in the DFT code's r²SCAN."]}, "run_times": {"this_property": ["r²SCAN single point with electric field gradients (7 atoms, 2,916 k-points): 11 s on 16 vCPUs (AMD EPYC).", "r²SCAN single point with electric field gradients (7 atoms, 1,323 k-points): 21 s on 4 vCPUs (AMD EPYC).", "r²SCAN single point (7 atoms, 784 k-points): 17 s on 4 vCPUs (AMD EPYC).", "Together these used 5.5 vCPU-minutes."]}}